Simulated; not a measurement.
{"formula": "Tl6CdCl8", "space_group": "Fm-3m", "property": "relaxed structure and formation energy", "method": {"name": "r²SCAN+rVV10", "program": "our DFT code"}, "notes": ["A learned potential took the relaxation's first steps, and DFT finished it. No distortion of lower symmetry was looked for, except any that an order of spins or orbitals brings, so the crystal may be unstable against one.", "The values with spin–orbit coupling rest on a further run, with no atom moved. All the others leave it out. In our tests on six compounds, our DFT code and VASP differed by 0.01 eV per atom on average in the coupling's effect on the formation energy.", "The hull is built from a list of measured and predicted phases of these elements, in the same method. Most of those were relaxed by a learned potential and then loosely by DFT, which in a few left the potential's cell as it was.", "Without spin–orbit coupling, which lowers free atoms of Tl, Pb, Bi and Po, the cohesive energy is too high.", "A label such as Cl1 counts that element's sites, in the structure's order.", "The formation energy is relative to hcp Tl, hcp Cd and Cl₂ molecules.", "Without spin–orbit coupling, the gap in r²SCAN+rVV10 of a halide of Tl or Pb is typically about 10% too narrow.", "With spin–orbit coupling a gap in r²SCAN+rVV10 is usually too narrow, so it needn't be nearer the real one than the gap without."], "structure": {"cell": {"a": 12.605}, "sites": [["Tl", "24d", 0, 0.25, 0.25], ["Cd", "4a", 0, 0, 0], ["Cl", "8c", 0.25, 0.25, 0.25], ["Cl", "24e", 0.2111, 0, 0]], "relaxed_in": "r²SCAN+rVV10", "before_relaxation": {"source": "a calculated one, made by putting other elements into a structure from the Materials Project or the Crystallography Open Database and relaxing it with the learned potential PET-OMat", "space_group": "Fm-3m", "cell": {"a": 12.892}, "sites": [["Tl", "24d", 0, 0.25, 0.25], ["Cd", "4a", 0, 0, 0], ["Cl", "8c", 0.25, 0.25, 0.25], ["Cl", "24e", 0.2099, 0, 0]]}}, "values": {"formation_energy_eV_per_atom": -1.217, "energy_above_hull_meV_per_atom": 52, "cohesive_energy_eV_per_atom": 2.95, "band_gap_eV": 2.75, "gap_is_direct": true, "least_direct_gap_eV": 2.75, "density_g_per_cm3": 5.38, "volume_Å3_per_atom": 33.38, "magnetic_order": "none", "formation_energy_with_spin_orbit_eV_per_atom": -1.145, "band_gap_with_spin_orbit_eV": 2.53, "least_direct_gap_with_spin_orbit_eV": 2.53, "dimensions_of_bonding": 3, "is_polar": false, "nearest_neighbours_Å": {"Cd–Cl": 2.66, "Tl–Cl": 3.15}, "neighbours": {"Tl": "6 Cl (2 at 3.15 and 4 at 3.19 Å) [TlCl₆ octahedron, angles 72 to 108°]", "Cd": "6 Cl at 2.66 Å [CdCl₆ octahedron]", "Cl1": "6 Tl at 3.15 Å", "Cl2": "1 Cd at 2.66 Å and 4 Tl at 3.19 Å"}, "lowest_mixture_of_other_formulas": [{"formula": "TlCl", "space_group": "Pm-3m", "share_of_atoms": 0.667, "formation_energy_eV_per_atom": -1.214, "structure_is_from": "the Materials Project"}, {"formula": "TlCdCl3", "space_group": "Pnma", "share_of_atoms": 0.333, "formation_energy_eV_per_atom": -1.38, "structure_is_from": "the Materials Project"}], "energy_above_that_mixture_meV_per_atom": 52}, "notes_on_the_results": {"notes": ["Through its 6 Cl, Tl shares edges with 8 Tl and 2 Cd, and corners with 6 Tl (Tl–Cl–Tl 162 to 180°). Through its 6 Cl, Cd shares edges with 12 Tl.", "Another structure of this formula, one from Alexandria in space group R-3, lies 25 meV per atom below the crystal. That structure has a formation energy of −1.242 eV per atom and 29.9 Å³ per atom, and is listed with 15 atoms in its primitive cell. On its own mesh of k-points, that structure's gap is 3.7 eV in r²SCAN+rVV10.", "No moments survive from a start with parallel spins.", "The band gap is direct, at Γ."], "on_the_method": {"known_error": "On compounds with a large volume per atom in our tests, it missed measured formation enthalpies by 0.06 eV per atom and volumes by 1.7% on average. Its competing phases and elements may have used any of our builds. Put on one zero, their energies agreed within 0.13 meV per atom in nine of ten, but about one magnetic run in fifty ended in another state."}}, "run_times": {"relaxation_and_ground_state": ["The learned potential PET-MAD, first guess at the structure, which DFT may not use (15 atoms): 10 s on 4 vCPUs (AMD EPYC).", "Our DFT code, r²SCAN+rVV10 single point, 2 runs (15 atoms, 16 k-points): 4 s and 8 s (spin-polarised) on 4 vCPUs (AMD EPYC).", "Our DFT code, r²SCAN+rVV10 relaxation (15 atoms, 16 k-points, 5 steps): 9 s on 4 vCPUs (AMD EPYC).", "Our DFT code, r²SCAN+rVV10 relaxation (15 atoms, 5×5×5 k-mesh, 2 steps): 5 s on 16 vCPUs (Intel Xeon).", "Our DFT code, r²SCAN+rVV10 single point with band energies (15 atoms, 3×3×3 k-mesh, bands at 22 k-points): 6 s on 16 vCPUs (Intel Xeon).", "Our DFT code, r²SCAN+rVV10 single point with band energies (15 atoms, 3×3×3 k-mesh, bands at 2 k-points): 4 s on 4 vCPUs (AMD EPYC).", "Our DFT code, r²SCAN+rVV10+SOC single point with band energies, 2 runs (15 atoms, 16 k-points): 9 s (bands at 7 k-points) and 13 s (with a search for the band edges over many further k-points) on 16 vCPUs (Intel Xeon).", "Together these used 11 vCPU-minutes."]}}